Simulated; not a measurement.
{"formula": "K2Cr3Cl2F6", "space_group": "P2_1/c", "property": "electric field gradients and quadrupole couplings", "method": {"name": "r²SCAN+U (U = 1 eV on Cr)", "program": "dft", "known_error": "In our tests on 74 crystals, none a known magnet or with a U, 83 quadrupole couplings lay typically 10% from the measured ones, but small ones can be far off, and in four salts with nearly degenerate d orbitals Fe's Mössbauer splittings were mostly 1.6 to 3 times too large."}, "notes": ["The gradients are for atoms at rest. Vzz is the tensor's principal value of largest size. A coupling is the size of eQVzz/h, for the isotope's tabulated quadrupole moment Q (Stone, IAEA, INDC(NDS)-0833, 2021). A site's number counts its element's sites in the structure's order.", "The gradients are those of the magnetic state, whose order, uneven filling of the orbitals or slight distortion can give a site a gradient or an asymmetry that the structure's symmetry forbids. Where it makes a site's atoms differ, the largest is given. An NQR line leaves out the hyperfine field of that order, which would split it.", "The remaining notes are on the crystal's structure and ground state.", "In our tests on five chlorides and bromides, the gap in r²SCAN with a U was up to 1.5 eV too narrow. We have tested no fluoride, whose gap may be several eV too narrow.", "r²SCAN+U can choose the wrong magnetic order, or give one to a crystal that really has none."], "caution": "Some of these results are doubtful; see the notes after them.", "structure": {"cell": {"a": 6.574, "b": 11.192, "c": 7.419, "beta": 122.76}, "sites": [["K", "4e", 0.3013, 0.0491, 0.6405], ["Cr", "2a", 0, 0, 0], ["Cr", "4e", 0.1585, 0.7463, 0.2761], ["Cl", "4e", 0.3374, 0.1701, 0.0333], ["F", "4e", 0.0533, 0.5832, 0.2911], ["F", "4e", 0.1372, 0.6864, 0.0129], ["F", "4e", 0.259, 0.5924, 0.7451]], "relaxed_in": "r²SCAN+U (U = 1 eV on Cr)", "starting_structure": "a measured one from the Crystallography Open Database"}, "values": {"sites": {"K": {"Vzz_1e21_V_per_m2": -0.34, "asymmetry": 0.4, "isotope": "39K", "quadrupole_coupling_size_MHz": 0.502, "highest_NQR_line_MHz": 0.258}, "Cr1": {"Vzz_1e21_V_per_m2": -4.76, "asymmetry": 0.25, "isotope": "53Cr", "quadrupole_coupling_size_MHz": 17.3, "highest_NQR_line_MHz": 8.73}, "Cr2": {"Vzz_1e21_V_per_m2": -3.35, "asymmetry": 0.45, "isotope": "53Cr", "quadrupole_coupling_size_MHz": 12.2, "highest_NQR_line_MHz": 6.28}, "Cl": {"Vzz_1e21_V_per_m2": 4.85, "asymmetry": 0.8, "Vzz_axis": "towards a neighbouring Cr", "isotope": "35Cl", "quadrupole_coupling_size_MHz": 9.59, "highest_NQR_line_MHz": 5.27}, "F1": {"Vzz_1e21_V_per_m2": 7.09, "asymmetry": 0.52}, "F2": {"Vzz_1e21_V_per_m2": 7.77, "asymmetry": 0.51}, "F3": {"Vzz_1e21_V_per_m2": -5.88, "asymmetry": 0.92}}}, "ground_state": {"method": "r²SCAN+U", "program": "dft", "energy_above_hull_meV_per_atom": 0, "magnetic_order": "antiferromagnetic"}, "notes_on_the_results": {"notes": ["By Löwdin's projections, Cl's p orbital along the axis of Vzz holds 1.86 electrons, and the two across it 1.93 each on average. These counts move charge from anions to cations, so they compare only between sites with like neighbours, and to about 0.03 electron. In our tests an imbalance of under 0.2 electron followed the gradient poorly.", "Where the asymmetry is near 1, Vzz's sign and axis say little.", "The remaining notes are on the crystal's structure and ground state.", "The lowest calculated mixture of competing phases rests on the fitted energy of Cr, with which that metal's compounds are usually off by 0.1 eV for each of its atoms, and seldom by over 0.3. Alloys and other metal-rich compounds of Cr are left out in r²SCAN+U, and one of them might lower the mixture.", "The electrons with a U may settle in several states, and this is the lowest that a search found in this cell."]}, "run_times": {"this_property": ["r²SCAN+U single point with electric field gradients (52 atoms, 48 k-points, spin-polarised): 2.1 min on 16 vCPUs (AMD EPYC).", "r²SCAN+U single point (52 atoms, 48 k-points, spin-polarised): 3.3 min on 16 vCPUs (AMD EPYC).", "Together these used 87 vCPU-minutes."]}}